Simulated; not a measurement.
{"formula": "ThPt4Ge12", "space_group": "Im-3", "property": "plasma frequency and Fermi velocity", "method": {"name": "r²SCAN", "program": "The DFT code and BoltzTraP2 26.3.1", "known_error": "In our tests on 28 metals, its plasma frequencies missed the measured ones by 13% in the median and were mostly too high, most of all in the magnets Fe and FeSn, at 1.7 and 2.6 times the measured."}, "notes": ["BoltzTraP2 interpolated the bands from 273 irreducible k-points. The sums over the Fermi surface are at 300 K, without spin–orbit coupling. The plasma frequency is Drude's, unscreened. All electrons are taken to have one mean free path λ, which isn't calculated. Correlations that make electrons heavier are left out."], "structure": {"cell": {"a": 8.628}, "sites": [["Th", "2a", 0, 0, 0], ["Pt", "8c", 0.25, 0.25, 0.25], ["Ge", "24g", 0, 0.1504, 0.355]], "relaxed_in": "r²SCAN", "starting_structure": "a calculated one from the Materials Project"}, "values": {"plasma_frequency_eV": 3.42, "rms_fermi_velocity_1e5_m_per_s": 4.49, "resistivity_times_mean_free_path_1e-16_ohm_m2": 21.8}, "ground_state": {"method": "r²SCAN", "program": "dft", "energy_above_hull_meV_per_atom": 17, "magnetic_order": "none"}, "notes_on_the_results": {"notes": ["On their own k-mesh, these sums have 0.42 states per eV and atom at the Fermi level."]}, "run_times": {"this_property": ["r²SCAN single point with band energies, 7 runs (17 atoms, 6×6×6 k-mesh): from 9 s (bands at 23 k-points) to 44 s (bands at 320 k-points) on 16 vCPUs (AMD EPYC), summing to 3.1 min.", "BoltzTraP2, band interpolation and Boltzmann transport, 4 runs (17 atoms, 6 bands): from 5 s (23 irreducible k-points) to 7 s (273 irreducible k-points) on 4 vCPUs (AMD EPYC), summing to 25 s.", "Together these used 51 vCPU-minutes."]}}